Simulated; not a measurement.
{"formula": "Sc5TiAl3", "space_group": "P6_3/mcm", "property": "magnetic moments under pressure", "method": {"name": "r²SCAN, from cells of slightly less and more volume with the shape and atoms relaxed, at 0 K", "program": "dft", "known_error": "In our tests of r²SCAN on three strongly magnetic metals, the net moment's fall with pressure was within 12% of the measured one in two of them, but three times too small in YFe₂, and in 29 crystals whose d ln m/d ln V was 1 or more, another meta-GGA found no magnetic order in half, and typically differed by a factor of two in the rest."}, "notes": ["The remaining notes are on the crystal's structure and ground state.", "r²SCAN can give a metal moments that are too large, or that the real one lacks, and can choose the wrong order."], "values": {"log_moment_slope_with_log_volume": 0.84, "hydrostatic_bulk_modulus_GPa": 76.2}, "structure": {"cell": {"a": 8.398, "c": 6.074}, "sites": [["Sc", "4d", "1/3", "2/3", 0], ["Sc", "6g", 0.3174, 0, 0.25], ["Ti", "2b", 0, 0, 0], ["Al", "6g", 0.6576, 0, 0.25]], "relaxed_in": "r²SCAN", "starting_structure": "a calculated one from the Alexandria database"}, "ground_state": {"method": "r²SCAN", "program": "dft", "energy_above_hull_meV_per_atom": 18, "magnetic_order": "antiferromagnetic"}, "notes_on_the_results": {"notes": ["With 2% less and more volume (steps of 0.02 in ln V), and the shape and atoms relaxed, in the same magnetic order, the pressure changes by +1.58 and −1.47 GPa, which is a bulk modulus of 76.2 GPa. Each 1% of volume changes a by 0.31% and c by 0.38%.", "The integral of the spin density's size, which is 0.28 μB per atom, changes by −1.71% when squeezed and by +1.66% when stretched, so d ln m/d ln V is 0.84."]}, "run_times": {"this_property": ["r²SCAN relaxation in a fixed cell, 6 runs (36 atoms, 120 k-points, spin-polarised): from 2.0 min (2 steps) to 4.8 min (3 steps) on 16 vCPUs, summing to 18 min."]}}